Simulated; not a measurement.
{"formula": "IrPSe", "space_group": "Pbca", "property": "electric field gradients and quadrupole couplings", "method": {"name": "r²SCAN", "program": "dft", "known_error": "These runs use's own PAW data, which differ from the ground state's."}, "notes": ["The gradients are for atoms at rest. Vzz is the tensor's principal value of largest size. A coupling is the size of eQVzz/h, for the isotope's tabulated quadrupole moment Q (Stone, IAEA, INDC(NDS)-0833, 2021).", "Spin–orbit coupling is left out, which can move the gradients at and beside Ir. In our tests it moved some heavy elements' by next to nothing, and Bi's in Bi₂Se₃ by over half.", "The remaining notes are on the crystal's structure and ground state.", "The gap in r²SCAN is typically 20 to 30% too narrow, by our tests."], "caution": "The crystal's structure or ground state is in some doubt; see the notes after the results.", "values": {"sites": {"Ir": {"Vzz_1e21_V_per_m2": 5.52, "asymmetry": 0.65, "Vzz_axis": "at 49° to its shortest bond (to P)", "isotope": "191Ir", "quadrupole_coupling_size_MHz": 109, "highest_NQR_line_MHz": 58.2}, "P": {"Vzz_1e21_V_per_m2": 10.2, "asymmetry": 0.05}, "Se": {"Vzz_1e21_V_per_m2": 13.7, "asymmetry": 0.23}}}, "structure": {"cell": {"a": 5.83, "b": 5.908, "c": 11.771}, "sites": [["Ir", "8c", 0.0167, 0.1843, 0.1187], ["P", "8c", 0.1208, 0.6808, 0.5666], ["Se", "8c", 0.115, 0.0829, 0.3244]], "relaxed_in": "r²SCAN", "starting_structure": "a guess, made by putting other elements into another crystal's structure, and relaxing or resizing it with learned potentials"}, "ground_state": {"method": "r²SCAN", "program": "dft", "energy_above_hull_meV_per_atom": 14, "magnetic_order": "none"}, "notes_on_the_results": {"notes": ["By Löwdin's projections in the DFT code, Ir's d orbitals hold 7.99 electrons, and dxy + dx²−y² − (dxz + dyz)/2 − dz² is −0.01, with z along the axis of Vzz. These counts move charge from anions to cations, so they compare only between sites with like neighbours, and to about 0.03 electron. A positive imbalance makes Vzz more positive, but uneven p orbitals, which aren't counted, often outweigh it.", "The gradient at Ir is less sure than the known error says.", "The remaining notes are on the crystal's structure and ground state.", "The crystal lies 14 meV per atom above another structure of this formula, one from our own calculations in space group Pca2_1."]}, "run_times": {"this_property": ["r²SCAN single point with electric field gradients (24 atoms, 100 k-points): 44 s on 4 vCPUs (Intel Xeon).", "r²SCAN single point (24 atoms, 100 k-points): 19 s on 16 vCPUs (AMD EPYC).", "Together these used 8.0 vCPU-minutes."]}}